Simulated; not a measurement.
{"formula": "Cs2UBr6", "space_group": "Fm-3m", "property": "electric field gradients and quadrupole couplings", "method": {"name": "r²SCAN+U (U = 1 eV on uranium)", "program": "dft", "known_error": "In our tests on 74 crystals, none a known magnet or with a U, 83 quadrupole couplings lay typically 10% from the measured ones, but small ones can be far off, and in four salts with nearly degenerate d orbitals Fe's Mössbauer splittings were mostly 1.6 to 3 times too large."}, "notes": ["The gradients are for atoms at rest. Vzz is the tensor's principal value of largest size. A coupling is the size of eQVzz/h, for the isotope's tabulated quadrupole moment Q (Stone, IAEA, INDC(NDS)-0833, 2021).", "Spin–orbit coupling is left out, which can move the gradients at and beside U. In our tests it moved some heavy elements' by next to nothing, and Bi's in Bi₂Se₃ by over half.", "The gradients are those of the magnetic state, whose order, uneven filling of the orbitals or slight distortion can give a site a gradient or an asymmetry that the structure's symmetry forbids. Where it makes a site's atoms differ, the largest is given. An NQR line leaves out the hyperfine field of that order, which would split it.", "The remaining notes are on the crystal's structure and ground state.", "The ground state's moments on uranium are the spins alone, without the orbital moments that spin–orbit coupling brings. The real moments on uranium, and their order, may be quite different, or they may vanish.", "In our tests on UO₂, CeO₂ and CeF₃, the gap in r²SCAN+U was about 1 to 3 eV too narrow (against the measured gaps in Chen and Kaltsoyannis, J. Phys. Chem. C 126, 11426, 2022; Lukens et al., Chemical Science, 2023; and Itoh et al., Journal of Luminescence, 2009).", "With spin–orbit coupling a gap in r²SCAN+U is usually too narrow, so it needn't be nearer the real one than the gap without.", "r²SCAN+U can choose the wrong magnetic order, or give one to a crystal that really has none.", "With a U, an order of the f orbitals can distort a crystal far more than it really does."], "caution": "The crystal's structure or ground state is in some doubt; see the notes after the results.", "structure": {"cell": {"a": 11.227}, "sites": [["Cs", "8c", 0.25, 0.25, 0.25], ["U", "4a", 0, 0, 0], ["Br", "24e", 0.2482, 0, 0]], "relaxed_in": "r²SCAN+U (U = 1 eV on uranium)", "starting_structure": "a calculated one from the Materials Project"}, "values": {"sites": {"Cs": {"Vzz_1e21_V_per_m2": 0.15, "asymmetry": 0.0, "isotope": "133Cs", "quadrupole_coupling_size_MHz": 0.012, "highest_NQR_line_MHz": 0.003}, "U": {"Vzz_1e21_V_per_m2": null}, "Br": {"Vzz_1e21_V_per_m2": 5.67, "asymmetry": 0.04, "Vzz_axis": "towards a neighbouring U", "isotope": "79Br", "quadrupole_coupling_size_MHz": 42.3, "highest_NQR_line_MHz": 21.2}}}, "ground_state": {"method": "r²SCAN+U", "program": "dft", "energy_above_hull_meV_per_atom": 0, "magnetic_order": "ferromagnetic", "kind_of_order_is_decided_in_this_method": false}, "notes_on_the_results": {"notes": ["In 10²¹ V/m², Vzz comes out as +6.72 (asymmetry 0.00) at U. That isn't given as a value, since the f shell may be partly filled, and this calculation can't be relied on for which of its orbitals are filled.", "Among the atoms of Br, Vzz lies along 3 different directions.", "By Löwdin's projections, Br's p orbital along the axis of Vzz holds 1.72 electrons, and the two across it 1.80 each on average. These counts move charge from anions to cations, so they compare only between sites with like neighbours, and to about 0.03 electron. In our tests an imbalance of under 0.2 electron followed the gradient poorly.", "The remaining notes are on the crystal's structure and ground state.", "The crystal's relaxation began in space group I4/mmm with 9 atoms in the primitive cell, and ended within 0.03 Å of the higher symmetry of space group Fm-3m.", "The magnetic order is undecided, since the lowest states are too close to rank with confidence. The spins lie 7.9 Å or more apart and hardly couple, so they would be paramagnetic at all but the lowest temperatures.", "The gap depends on the order: in r²SCAN+U and on the same k-points, another state, with opposed spins and no net moment, has a gap that is 0.09 eV wider.", "An order of the f orbitals strains the crystal by up to 0.4% and shifts atoms by up to 0.01 Å, which is averaged out in the structure that is given.", "The electrons with a U may settle in several states, and this is the lowest that a search found in this cell."]}, "run_times": {"this_property": ["r²SCAN+U single point with electric field gradients (9 atoms, 128 k-points, spin-polarised): 17 s on 16 vCPUs (AMD EPYC).", "r²SCAN+U single point (9 atoms, 128 k-points, spin-polarised): 31 s on 16 vCPUs (AMD EPYC).", "Together these used 13 vCPU-minutes."]}}